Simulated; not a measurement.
{"material": "amorphous Nb₀.₆Hf₀.₄O₁.₄N₀.₆ on 4H-SiC", "family": "amorphous insulators on GaN and silicon carbide", "design": {"channel": "4H-SiC", "host": "Nb", "guest": "Hf", "share": 0.4, "nitrogen": 0.3}, "what": "one periodic stack of amorphous Nb₀.₆Hf₀.₄O₁.₄N₀.₆ and 4H-SiC(0001), with two interfaces", "formula": "Hf13Nb19C120H24N23O51Si120", "method": "Quenched from the melt with the learned potential PET-MAD, and partly relaxed in r²SCAN with the channel's inner planes held. The barriers use this stack's line-up, HSE06 edges for the channel, and dielectric-dependent PBE0 edges for the vibrating glass. The channel is two mirrored halves, whose backs are capped with hydrogen and face each other across a gap.", "check_against_measurements": {"summary": "Barriers for holes were compared with 18 photoemission values from three groups, mostly of simple oxides on GaN. A change of insulator within one group's values was 0.63 eV off, against 1.03 eV for predicting no change, but among the metal oxides alone it was hardly better than predicting no change. Barriers for electrons failed the same check (1.6 eV off, no better than no change), and oxynitrides, the interface's own dipole and the other properties are unchecked.", "properties": {"barrier for holes": {"bar": "missed, with an error in a change of 0.63 eV, where 0.5 was allowed and predicting no change gives 1.03", "least_change_taken_as_resolved": "0.65 eV"}}, "failed": {"barrier for electrons": "an error in a change of 1.63 eV, against a bar of 0.50 and 1.60 for predicting no change"}}, "known_limit": "Against 12 measured cases on GaN and SiC, ten of this method's conduction edges were within about 0.8 eV, as often high as low. MgO's was about 3 eV too low, and that of an oxide of Al and Ti 1.5 eV too high. So a change in the barrier for electrons between insulators was no better than predicting none.", "caveats": ["By our own rule, a cell is partly crystallised if its cations' strongest Bragg peak is over half a perfect crystal's. Glassy ones have 0.15 to 0.4 of it, and some lie between.", "The hybrid's gaps of these glasses can miss those of real films by about 2 eV either way. Silica's is 9.9 eV against a measured 8.9 (Afanas'ev and Stesmans, 2000), and MgO's barriers on GaN are 2.3 eV for holes and 0.1 for electrons, against a measured 1.2 and 2.8 (Supardan and colleagues, 2019)."], "quench_ps": 13.8, "partly_crystallised": false, "strongest_bragg_peak_of_the_cations": 0.248, "barriers_ev": {"electrons": -1.06, "holes": 1.322}, "r2scan_gap_at_one_k_point_ev": 1.349, "largest_force_left_ev_angstrom": 0.097, "structure_from_learned_potential": {"lattice_angstrom": [[9.228, 5.328, 0.0], [-9.228, 5.328, 0.0], [0.0, 0.0, 46.053]], "sites_fractional": [["Si", 0.9987, 0.5074, 0.5935], ["Si", 0.1615, 0.8378, 0.5953], ["Si", 0.0002, 0.0081, 0.5959], ["Si", 0.1658, 0.3439, 0.5973], ["Si", 0.3316, 0.673, 0.5937], ["Si", 0.3377, 0.1752, 0.5971], ["Si", 0.5002, 0.5078, 0.5953], ["Si", 0.6664, 0.8415, 0.5932], ["Si", 0.4951, 0.0022, 0.5953], ["Si", 0.6641, 0.3404, 0.5942], ["Si", 0.829, 0.6765, 0.5973], ["Si", 0.8276, 0.1701, 0.5964], ["C", 0.1654, 0.6727, 0.5805], ["C", 0.3312, 0.0051, 0.5822], ["C", 0.1691, 0.176, 0.5836], ["C", 0.3326, 0.5053, 0.5818], ["C", 0.4982, 0.8388, 0.5807], ["C", 0.499, 0.3408, 0.5812], ["C", 0.6646, 0.6726, 0.5812], ["C", 0.8339, 0.0076, 0.5814], ["C", 0.6619, 0.1701, 0.5817], ["C", 0.8315, 0.5084, 0.5818], ["C", 0.9964, 0.8388, 0.5815], ["C", 0.9971, 0.3367, 0.582], ["Si", 0.1664, 0.6678, 0.5401], ["Si", 0.333, 0.0012, 0.5409], ["Si", 0.1673, 0.1686, 0.5415], ["Si", 0.333, 0.5003, 0.5406], ["Si", 0.4995, 0.8343, 0.54], ["Si", 0.4995, 0.3344, 0.5405], ["Si", 0.6666, 0.6673, 0.5405], ["Si", 0.8339, 0.0015, 0.5406], ["Si", 0.6657, 0.167, 0.5407], ["Si", 0.8331, 0.5021, 0.5407], ["Si", 0.999, 0.8339, 0.5408], ["Si", 0.9995, 0.3333, 0.5409], ["C", 0.1667, 0.5, 0.5268], ["C", 0.3333, 0.8333, 0.5268], ["C", 0.1667, 1.0, 0.5268], ["C", 0.3333, 0.3333, 0.5268], ["C", 0.5, 0.6667, 0.5268], ["C", 0.5, 0.1667, 0.5268], ["C", 0.6667, 0.5, 0.5268], ["C", 0.8333, 0.8333, 0.5268], ["C", 0.6667, 1.0, 0.5268], ["C", 0.8333, 0.3333, 0.5268], ["C", 0.0, 0.6667, 0.5268], ["C", 0.0, 0.1667, 0.5268], ["Si", 0.1667, 0.5, 0.4857], ["Si", 0.3333, 0.8333, 0.4857], ["Si", 0.1667, 1.0, 0.4857], ["Si", 0.3333, 0.3333, 0.4857], ["Si", 0.5, 0.6667, 0.4857], ["Si", 0.5, 0.1667, 0.4857], ["Si", 0.6667, 0.5, 0.4857], ["Si", 0.8333, 0.8333, 0.4857], ["Si", 0.6667, 1.0, 0.4857], ["Si", 0.8333, 0.3333, 0.4857], ["Si", 0.0, 0.6667, 0.4857], ["Si", 0.0, 0.1667, 0.4857], ["C", 0.1667, 0.6667, 0.472], ["C", 0.3333, 0.0, 0.472], ["C", 0.1667, 0.1667, 0.472], ["C", 0.3333, 0.5, 0.472], ["C", 0.5, 0.8333, 0.472], ["C", 0.5, 0.3333, 0.472], ["C", 0.6667, 0.6667, 0.472], ["C", 0.8333, 0.0, 0.472], ["C", 0.6667, 0.1667, 0.472], ["C", 0.8333, 0.5, 0.472], ["C", 0.0, 0.8333, 0.472], ["C", 0.0, 0.3333, 0.472], ["Si", 0.1667, 0.6667, 0.431], ["Si", 0.3333, 0.0, 0.431], ["Si", 0.1667, 0.1667, 0.431], ["Si", 0.3333, 0.5, 0.431], ["Si", 0.5, 0.8333, 0.431], ["Si", 0.5, 0.3333, 0.431], ["Si", 0.6667, 0.6667, 0.431], ["Si", 0.8333, 0.0, 0.431], ["Si", 0.6667, 0.1667, 0.431], ["Si", 0.8333, 0.5, 0.431], ["Si", 0.0, 0.8333, 0.431], ["Si", 0.0, 0.3333, 0.431], ["C", 1.0, 0.5, 0.4175], ["C", 0.1667, 0.8333, 0.4175], ["C", 0.0, 0.0, 0.4175], ["C", 0.1667, 0.3333, 0.4175], ["C", 0.3333, 0.6667, 0.4175], ["C", 0.3333, 0.1667, 0.4175], ["C", 0.5, 0.5, 0.4175], ["C", 0.6667, 0.8333, 0.4175], ["C", 0.5, 1.0, 0.4175], ["C", 0.6667, 0.3333, 0.4175], ["C", 0.8333, 0.6667, 0.4175], ["C", 0.8333, 0.1667, 0.4175], ["Si", 1.0, 0.5, 0.3764], ["Si", 0.1667, 0.8333, 0.3764], ["Si", 0.0, 0.0, 0.3764], ["Si", 0.1667, 0.3333, 0.3764], ["Si", 0.3333, 0.6667, 0.3764], ["Si", 0.3333, 0.1667, 0.3764], ["Si", 0.5, 0.5, 0.3764], ["Si", 0.6667, 0.8333, 0.3764], ["Si", 0.5, 1.0, 0.3764], ["Si", 0.6667, 0.3333, 0.3764], ["Si", 0.8333, 0.6667, 0.3764], ["Si", 0.8333, 0.1667, 0.3764], ["C", 0.1667, 0.6667, 0.3627], ["C", 0.3333, 0.0, 0.3627], ["C", 0.1667, 0.1667, 0.3627], ["C", 0.3333, 0.5, 0.3627], ["C", 0.5, 0.8333, 0.3627], ["C", 0.5, 0.3333, 0.3627], ["C", 0.6667, 0.6667, 0.3627], ["C", 0.8333, 0.0, 0.3627], ["C", 0.6667, 0.1667, 0.3627], ["C", 0.8333, 0.5, 0.3627], ["C", 0.0, 0.8333, 0.3627], ["C", 0.0, 0.3333, 0.3627], ["H", 0.1667, 0.6667, 0.3394], ["H", 0.3333, 0.0, 0.3394], ["H", 0.1667, 0.1667, 0.3394], ["H", 0.3333, 0.5, 0.3394], ["H", 0.5, 0.8333, 0.3394], ["H", 0.5, 0.3333, 0.3394], ["H", 0.6667, 0.6667, 0.3394], ["H", 0.8333, 0.0, 0.3394], ["H", 0.6667, 0.1667, 0.3394], ["H", 0.8333, 0.5, 0.3394], ["H", 0.0, 0.8333, 0.3394], ["H", 0.0, 0.3333, 0.3394], ["Si", 0.0002, 0.4978, 0.9999], ["Si", 0.1669, 0.8309, 0.9996], ["Si", 0.0053, 0.0031, 0.0008], ["Si", 0.1711, 0.3317, 0.9993], ["Si", 0.3382, 0.6647, 0.0014], ["Si", 0.3354, 0.1662, 0.0015], ["Si", 0.5019, 0.4995, 0.0016], ["Si", 0.6692, 0.8337, 0.0006], ["Si", 0.4996, 0.9994, 0.9985], ["Si", 0.6675, 0.3309, 0.998], ["Si", 0.8326, 0.6661, 0.9995], ["Si", 0.8361, 0.1671, 0.9985], ["C", 0.1684, 0.6644, 0.0133], ["C", 0.3334, 0.9975, 0.0135], ["C", 0.1702, 0.1677, 0.0147], ["C", 0.3342, 0.4982, 0.0142], ["C", 0.502, 0.8344, 0.0133], ["C", 0.5034, 0.332, 0.0139], ["C", 0.6685, 0.6679, 0.0144], ["C", 0.8358, 0.0013, 0.0136], ["C", 0.6681, 0.1654, 0.0123], ["C", 0.8336, 0.4984, 0.0129], ["C", 0.0011, 0.8325, 0.013], ["C", 0.0024, 0.3323, 0.0127], ["Si", 0.1667, 0.6661, 0.0545], ["Si", 0.3333, 0.9994, 0.0545], ["Si", 0.1672, 0.167, 0.0551], ["Si", 0.333, 0.4994, 0.0549], ["Si", 0.5005, 0.834, 0.0546], ["Si", 0.5011, 0.3331, 0.0547], ["Si", 0.6673, 0.6672, 0.0549], ["Si", 0.8336, 0.0005, 0.0546], ["Si", 0.667, 0.1666, 0.0539], ["Si", 0.8329, 0.4993, 0.0542], ["Si", 0.0001, 0.8331, 0.0543], ["Si", 0.0002, 0.3328, 0.0542], ["C", 0.1667, 0.5, 0.0682], ["C", 0.3333, 0.8333, 0.0682], ["C", 0.1667, 1.0, 0.0682], ["C", 0.3333, 0.3333, 0.0682], ["C", 0.5, 0.6667, 0.0682], ["C", 0.5, 0.1667, 0.0682], ["C", 0.6667, 0.5, 0.0682], ["C", 0.8333, 0.8333, 0.0682], ["C", 0.6667, 1.0, 0.0682], ["C", 0.8333, 0.3333, 0.0682], ["C", 0.0, 0.6667, 0.0682], ["C", 0.0, 0.1667, 0.0682], ["Si", 0.1667, 0.5, 0.1093], ["Si", 0.3333, 0.8333, 0.1093], ["Si", 0.1667, 1.0, 0.1093], ["Si", 0.3333, 0.3333, 0.1093], ["Si", 0.5, 0.6667, 0.1093], ["Si", 0.5, 0.1667, 0.1093], ["Si", 0.6667, 0.5, 0.1093], ["Si", 0.8333, 0.8333, 0.1093], ["Si", 0.6667, 1.0, 0.1093], ["Si", 0.8333, 0.3333, 0.1093], ["Si", 0.0, 0.6667, 0.1093], ["Si", 0.0, 0.1667, 0.1093], ["C", 0.1667, 0.6667, 0.123], ["C", 0.3333, 0.0, 0.123], ["C", 0.1667, 0.1667, 0.123], ["C", 0.3333, 0.5, 0.123], ["C", 0.5, 0.8333, 0.123], ["C", 0.5, 0.3333, 0.123], ["C", 0.6667, 0.6667, 0.123], ["C", 0.8333, 0.0, 0.123], ["C", 0.6667, 0.1667, 0.123], ["C", 0.8333, 0.5, 0.123], ["C", 0.0, 0.8333, 0.123], ["C", 0.0, 0.3333, 0.123], ["Si", 0.1667, 0.6667, 0.164], ["Si", 0.3333, 0.0, 0.164], ["Si", 0.1667, 0.1667, 0.164], ["Si", 0.3333, 0.5, 0.164], ["Si", 0.5, 0.8333, 0.164], ["Si", 0.5, 0.3333, 0.164], ["Si", 0.6667, 0.6667, 0.164], ["Si", 0.8333, 0.0, 0.164], ["Si", 0.6667, 0.1667, 0.164], ["Si", 0.8333, 0.5, 0.164], ["Si", 0.0, 0.8333, 0.164], ["Si", 0.0, 0.3333, 0.164], ["C", 1.0, 0.5, 0.1776], ["C", 0.1667, 0.8333, 0.1776], ["C", 0.0, 0.0, 0.1776], ["C", 0.1667, 0.3333, 0.1776], ["C", 0.3333, 0.6667, 0.1776], ["C", 0.3333, 0.1667, 0.1776], ["C", 0.5, 0.5, 0.1776], ["C", 0.6667, 0.8333, 0.1776], ["C", 0.5, 1.0, 0.1776], ["C", 0.6667, 0.3333, 0.1776], ["C", 0.8333, 0.6667, 0.1776], ["C", 0.8333, 0.1667, 0.1776], ["Si", 1.0, 0.5, 0.2187], ["Si", 0.1667, 0.8333, 0.2187], ["Si", 0.0, 0.0, 0.2187], ["Si", 0.1667, 0.3333, 0.2187], ["Si", 0.3333, 0.6667, 0.2187], ["Si", 0.3333, 0.1667, 0.2187], ["Si", 0.5, 0.5, 0.2187], ["Si", 0.6667, 0.8333, 0.2187], ["Si", 0.5, 1.0, 0.2187], ["Si", 0.6667, 0.3333, 0.2187], ["Si", 0.8333, 0.6667, 0.2187], ["Si", 0.8333, 0.1667, 0.2187], ["C", 0.1667, 0.6667, 0.2324], ["C", 0.3333, 0.0, 0.2324], ["C", 0.1667, 0.1667, 0.2324], ["C", 0.3333, 0.5, 0.2324], ["C", 0.5, 0.8333, 0.2324], ["C", 0.5, 0.3333, 0.2324], ["C", 0.6667, 0.6667, 0.2324], ["C", 0.8333, 0.0, 0.2324], ["C", 0.6667, 0.1667, 0.2324], ["C", 0.8333, 0.5, 0.2324], ["C", 0.0, 0.8333, 0.2324], ["C", 0.0, 0.3333, 0.2324], ["H", 0.1667, 0.6667, 0.2556], ["H", 0.3333, 0.0, 0.2556], ["H", 0.1667, 0.1667, 0.2556], ["H", 0.3333, 0.5, 0.2556], ["H", 0.5, 0.8333, 0.2556], ["H", 0.5, 0.3333, 0.2556], ["H", 0.6667, 0.6667, 0.2556], ["H", 0.8333, 0.0, 0.2556], ["H", 0.6667, 0.1667, 0.2556], ["H", 0.8333, 0.5, 0.2556], ["H", 0.0, 0.8333, 0.2556], ["H", 0.0, 0.3333, 0.2556], ["O", 0.0027, 0.011, 0.6312], ["O", 0.0932, 0.0234, 0.7932], ["N", 0.2158, 0.3452, 0.902], ["Nb", 0.2437, 0.1582, 0.7101], ["O", 0.831, 0.8609, 0.6828], ["O", 0.3694, 0.769, 0.915], ["Hf", 0.7871, 0.581, 0.7677], ["O", 0.9724, 0.9944, 0.8489], ["O", 0.421, 0.6556, 0.7467], ["Nb", 0.8526, 0.0072, 0.9442], ["O", 0.2575, 0.5506, 0.8559], ["Nb", 0.5513, 0.3604, 0.8221], ["O", 0.4852, 0.6352, 0.8054], ["O", 0.0752, 0.5119, 0.9117], ["Nb", 0.4174, 0.4336, 0.8926], ["O", 0.5799, 0.5464, 0.6842], ["O", 0.5884, 0.9308, 0.7828], ["O", 0.5729, 0.8043, 0.6783], ["O", 0.498, 0.0339, 0.6866], ["Hf", 0.8249, 0.341, 0.6549], ["O", 0.4852, 0.9841, 0.6319], ["O", 0.4579, 0.2446, 0.7058], ["N", 0.6668, 0.3275, 0.9596], ["O", 0.6416, 0.1857, 0.9065], ["N", 0.8114, 0.5001, 0.9101], ["O", 0.6981, 0.9135, 0.9083], ["Nb", 0.9671, 0.5577, 0.7174], ["N", 0.4584, 0.3198, 0.9164], ["Nb", 0.5131, 0.0859, 0.7863], ["O", 0.2341, 0.7059, 0.6796], ["N", 0.0039, 0.036, 0.9084], ["N", 0.9989, 0.7271, 0.7568], ["O", 0.3206, 0.9538, 0.7889], ["O", 0.5095, 0.5171, 0.6316], ["O", 0.3259, 0.3023, 0.8106], ["N", 0.5513, 0.6131, 0.9128], ["Nb", 0.571, 0.7543, 0.7728], ["O", 0.1834, 0.3239, 0.9642], ["Hf", 0.3054, 0.9002, 0.6634], ["Hf", 0.6563, 0.5055, 0.9398], ["N", 0.0153, 0.0207, 0.9638], ["N", 0.8037, 0.1642, 0.6332], ["N", 0.0032, 0.5095, 0.631], ["O", 0.3464, 0.6651, 0.9649], ["N", 0.9028, 0.2312, 0.8929], ["N", 0.0433, 0.9921, 0.7318], ["O", 0.2988, 0.0418, 0.7381], ["Nb", 0.3102, 0.4763, 0.8245], ["O", 0.6578, 0.8476, 0.6286], ["O", 0.4569, 0.4524, 0.8506], ["Hf", 0.8453, 0.0282, 0.8766], ["O", 0.5922, 0.1828, 0.8251], ["O", 0.5072, 0.5021, 0.9669], ["O", 0.7146, 0.052, 0.8509], ["Nb", 0.0859, 0.4007, 0.881], ["O", 0.32, 0.6726, 0.6293], ["Hf", 0.4911, 0.35, 0.6625], ["Nb", 0.1605, 0.536, 0.6536], ["O", 0.8165, 0.6546, 0.9644], ["O", 0.2851, 0.2838, 0.6791], ["O", 0.761, 0.1755, 0.6897], ["Nb", 0.1124, 0.9634, 0.8864], ["N", 0.8147, 0.6949, 0.6346], ["O", 0.221, 0.2981, 0.7352], ["O", 0.2011, 0.4639, 0.7911], ["Nb", 0.1456, 0.1334, 0.8275], ["N", 0.9604, 0.7179, 0.6976], ["N", 0.7894, 0.4421, 0.7367], ["N", 0.2596, 0.0261, 0.9133], ["N", 0.9232, 0.4368, 0.8585], ["O", 0.1647, 0.8126, 0.964], ["Nb", 0.2366, 0.4744, 0.7502], ["O", 0.1726, 0.3803, 0.6327], ["N", 0.6741, 0.8421, 0.9628], ["O", 0.0025, 0.76, 0.8772], ["Hf", 0.8426, 0.3377, 0.9324], ["N", 0.1542, 0.8381, 0.6319], ["Nb", 0.533, 0.7631, 0.9299], ["Hf", 0.473, 0.1386, 0.934], ["O", 0.1956, 0.9924, 0.6816], ["O", 0.2481, 0.0898, 0.8543], ["Hf", 0.1948, 0.1835, 0.9361], ["O", 0.1153, 0.2888, 0.8406], ["Hf", 0.9989, 0.856, 0.6556], ["Nb", 0.8834, 0.8149, 0.7204], ["O", 0.4896, 0.0028, 0.963], ["O", 0.3366, 0.1648, 0.9656], ["Hf", 0.1928, 0.6737, 0.9411], ["O", 0.684, 0.3637, 0.6813], ["N", 0.7267, 0.7322, 0.7544], ["O", 0.5082, 0.2597, 0.7833], ["O", 0.9952, 0.4477, 0.6845], ["Hf", 0.6469, 0.9994, 0.6601], ["Nb", 0.1407, 0.9314, 0.7622], ["Nb", 0.6538, 0.7004, 0.6591], ["O", 0.6489, 0.3836, 0.8612], ["Hf", 0.7213, 0.2306, 0.8646], ["O", 0.0039, 0.4972, 0.9635], ["Nb", 0.851, 0.5522, 0.8715], ["Nb", 0.6201, 0.2071, 0.7108], ["N", 0.1147, 0.5271, 0.7373], ["O", 0.6652, 0.3499, 0.6298], ["N", 0.8425, 0.1707, 0.9601], ["O", 0.6046, 0.1317, 0.7484], ["O", 0.3696, 0.1938, 0.632], ["N", 0.7091, 0.5217, 0.8092]]}, "structure_after_r2scan": {"lattice_angstrom": [[9.228, 5.328, 0.0], [-9.228, 5.328, 0.0], [0.0, 0.0, 46.053]], "sites_fractional": [["Si", 0.9983, 0.5026, 0.5934], ["Si", 0.1614, 0.8338, 0.595], ["Si", 0.9996, 0.004, 0.5957], ["Si", 0.1655, 0.3391, 0.5965], ["Si", 0.3303, 0.6692, 0.5938], ["Si", 0.3371, 0.1709, 0.5967], ["Si", 0.4995, 0.5035, 0.5948], ["Si", 0.6658, 0.8368, 0.5929], ["Si", 0.4949, 0.9981, 0.595], ["Si", 0.6634, 0.336, 0.5943], ["Si", 0.8286, 0.6718, 0.5969], ["Si", 0.8274, 0.1654, 0.5959], ["C", 0.1646, 0.6688, 0.5805], ["C", 0.331, 0.0015, 0.5821], ["C", 0.1684, 0.1719, 0.5835], ["C", 0.3325, 0.5025, 0.5818], ["C", 0.4976, 0.8348, 0.5808], ["C", 0.4988, 0.3372, 0.5812], ["C", 0.6639, 0.6687, 0.5811], ["C", 0.8335, 0.0033, 0.5813], ["C", 0.6615, 0.1668, 0.5817], ["C", 0.8311, 0.5042, 0.582], ["C", 0.9963, 0.8354, 0.5815], ["C", 0.9969, 0.3329, 0.5818], ["Si", 0.1662, 0.667, 0.54], ["Si", 0.333, 0.0005, 0.5408], ["Si", 0.1672, 0.1678, 0.5413], ["Si", 0.3332, 0.5001, 0.5406], ["Si", 0.4992, 0.8335, 0.54], ["Si", 0.4996, 0.3338, 0.5404], ["Si", 0.6665, 0.6667, 0.5403], ["Si", 0.8339, 0.0009, 0.5404], ["Si", 0.6654, 0.1663, 0.5406], ["Si", 0.833, 0.5013, 0.5406], ["Si", 0.9989, 0.8332, 0.5407], ["Si", 0.9994, 0.3326, 0.5407], ["C", 0.1667, 0.5, 0.5268], ["C", 0.3333, 0.8333, 0.5268], ["C", 0.1667, 1.0, 0.5268], ["C", 0.3333, 0.3333, 0.5268], ["C", 0.5, 0.6667, 0.5268], ["C", 0.5, 0.1667, 0.5268], ["C", 0.6667, 0.5, 0.5268], ["C", 0.8333, 0.8333, 0.5268], ["C", 0.6667, 1.0, 0.5268], ["C", 0.8333, 0.3333, 0.5268], ["C", 0.0, 0.6667, 0.5268], ["C", 0.0, 0.1667, 0.5268], ["Si", 0.1667, 0.5, 0.4857], ["Si", 0.3333, 0.8333, 0.4857], ["Si", 0.1667, 1.0, 0.4857], ["Si", 0.3333, 0.3333, 0.4857], ["Si", 0.5, 0.6667, 0.4857], ["Si", 0.5, 0.1667, 0.4857], ["Si", 0.6667, 0.5, 0.4857], ["Si", 0.8333, 0.8333, 0.4857], ["Si", 0.6667, 1.0, 0.4857], ["Si", 0.8333, 0.3333, 0.4857], ["Si", 0.0, 0.6667, 0.4857], ["Si", 0.0, 0.1667, 0.4857], ["C", 0.1667, 0.6667, 0.472], ["C", 0.3333, 0.0, 0.472], ["C", 0.1667, 0.1667, 0.472], ["C", 0.3333, 0.5, 0.472], ["C", 0.5, 0.8333, 0.472], ["C", 0.5, 0.3333, 0.472], ["C", 0.6667, 0.6667, 0.472], ["C", 0.8333, 0.0, 0.472], ["C", 0.6667, 0.1667, 0.472], ["C", 0.8333, 0.5, 0.472], ["C", 0.0, 0.8333, 0.472], ["C", 0.0, 0.3333, 0.472], ["Si", 0.1667, 0.6667, 0.431], ["Si", 0.3333, 0.0, 0.431], ["Si", 0.1667, 0.1667, 0.431], ["Si", 0.3333, 0.5, 0.431], ["Si", 0.5, 0.8333, 0.431], ["Si", 0.5, 0.3333, 0.431], ["Si", 0.6667, 0.6667, 0.431], ["Si", 0.8333, 0.0, 0.431], ["Si", 0.6667, 0.1667, 0.431], ["Si", 0.8333, 0.5, 0.431], ["Si", 0.0, 0.8333, 0.431], ["Si", 0.0, 0.3333, 0.431], ["C", 1.0, 0.5, 0.4175], ["C", 0.1667, 0.8333, 0.4175], ["C", 0.0, 0.0, 0.4175], ["C", 0.1667, 0.3333, 0.4175], ["C", 0.3333, 0.6667, 0.4175], ["C", 0.3333, 0.1667, 0.4175], ["C", 0.5, 0.5, 0.4175], ["C", 0.6667, 0.8333, 0.4175], ["C", 0.5, 1.0, 0.4175], ["C", 0.6667, 0.3333, 0.4175], ["C", 0.8333, 0.6667, 0.4175], ["C", 0.8333, 0.1667, 0.4175], ["Si", 1.0, 0.5, 0.3764], ["Si", 0.1667, 0.8333, 0.3764], ["Si", 0.0, 0.0, 0.3764], ["Si", 0.1667, 0.3333, 0.3764], ["Si", 0.3333, 0.6667, 0.3764], ["Si", 0.3333, 0.1667, 0.3764], ["Si", 0.5, 0.5, 0.3764], ["Si", 0.6667, 0.8333, 0.3764], ["Si", 0.5, 1.0, 0.3764], ["Si", 0.6667, 0.3333, 0.3764], ["Si", 0.8333, 0.6667, 0.3764], ["Si", 0.8333, 0.1667, 0.3764], ["C", 0.1667, 0.6667, 0.3627], ["C", 0.3333, 0.0, 0.3627], ["C", 0.1667, 0.1667, 0.3627], ["C", 0.3333, 0.5, 0.3627], ["C", 0.5, 0.8333, 0.3627], ["C", 0.5, 0.3333, 0.3627], ["C", 0.6667, 0.6667, 0.3627], ["C", 0.8333, 0.0, 0.3627], ["C", 0.6667, 0.1667, 0.3627], ["C", 0.8333, 0.5, 0.3627], ["C", 0.0, 0.8333, 0.3627], ["C", 0.0, 0.3333, 0.3627], ["H", 0.1667, 0.6667, 0.3394], ["H", 0.3333, 0.0, 0.3394], ["H", 0.1667, 0.1667, 0.3394], ["H", 0.3333, 0.5, 0.3394], ["H", 0.5, 0.8333, 0.3394], ["H", 0.5, 0.3333, 0.3394], ["H", 0.6667, 0.6667, 0.3394], ["H", 0.8333, 0.0, 0.3394], ["H", 0.6667, 0.1667, 0.3394], ["H", 0.8333, 0.5, 0.3394], ["H", 0.0, 0.8333, 0.3394], ["H", 0.0, 0.3333, 0.3394], ["Si", 0.0008, 0.4963, 0.0001], ["Si", 0.1673, 0.8287, 0.9996], ["Si", 0.0049, 0.0006, 0.001], ["Si", 0.1712, 0.3291, 0.9993], ["Si", 0.3374, 0.6623, 0.0013], ["Si", 0.3357, 0.1639, 0.0015], ["Si", 0.5022, 0.4975, 0.0013], ["Si", 0.6686, 0.8311, 0.0006], ["Si", 0.4998, 0.9971, 0.9991], ["Si", 0.6679, 0.3291, 0.9981], ["Si", 0.8329, 0.6639, 0.9995], ["Si", 0.8359, 0.1656, 0.9988], ["C", 0.1686, 0.6627, 0.0134], ["C", 0.3335, 0.9957, 0.0136], ["C", 0.1704, 0.1653, 0.0146], ["C", 0.3346, 0.4964, 0.014], ["C", 0.5015, 0.8319, 0.0133], ["C", 0.5032, 0.3305, 0.0138], ["C", 0.6686, 0.6658, 0.0142], ["C", 0.8352, 0.9992, 0.0136], ["C", 0.6681, 0.1637, 0.0125], ["C", 0.8342, 0.497, 0.0129], ["C", 0.0012, 0.8303, 0.0129], ["C", 0.003, 0.3309, 0.0127], ["Si", 0.1668, 0.6657, 0.0546], ["Si", 0.3332, 0.999, 0.0546], ["Si", 0.1673, 0.1666, 0.055], ["Si", 0.3331, 0.499, 0.0548], ["Si", 0.5004, 0.8334, 0.0546], ["Si", 0.501, 0.3328, 0.0546], ["Si", 0.6672, 0.6668, 0.0548], ["Si", 0.8334, 0.0001, 0.0546], ["Si", 0.6669, 0.1664, 0.054], ["Si", 0.8329, 0.499, 0.0542], ["Si", 0.0001, 0.8327, 0.0544], ["Si", 0.0004, 0.3326, 0.0542], ["C", 0.1667, 0.5, 0.0682], ["C", 0.3333, 0.8333, 0.0682], ["C", 0.1667, 1.0, 0.0682], ["C", 0.3333, 0.3333, 0.0682], ["C", 0.5, 0.6667, 0.0682], ["C", 0.5, 0.1667, 0.0682], ["C", 0.6667, 0.5, 0.0682], ["C", 0.8333, 0.8333, 0.0682], ["C", 0.6667, 1.0, 0.0682], ["C", 0.8333, 0.3333, 0.0682], ["C", 0.0, 0.6667, 0.0682], ["C", 0.0, 0.1667, 0.0682], ["Si", 0.1667, 0.5, 0.1093], ["Si", 0.3333, 0.8333, 0.1093], ["Si", 0.1667, 1.0, 0.1093], ["Si", 0.3333, 0.3333, 0.1093], ["Si", 0.5, 0.6667, 0.1093], ["Si", 0.5, 0.1667, 0.1093], ["Si", 0.6667, 0.5, 0.1093], ["Si", 0.8333, 0.8333, 0.1093], ["Si", 0.6667, 1.0, 0.1093], ["Si", 0.8333, 0.3333, 0.1093], ["Si", 0.0, 0.6667, 0.1093], ["Si", 0.0, 0.1667, 0.1093], ["C", 0.1667, 0.6667, 0.123], ["C", 0.3333, 0.0, 0.123], ["C", 0.1667, 0.1667, 0.123], ["C", 0.3333, 0.5, 0.123], ["C", 0.5, 0.8333, 0.123], ["C", 0.5, 0.3333, 0.123], ["C", 0.6667, 0.6667, 0.123], ["C", 0.8333, 0.0, 0.123], ["C", 0.6667, 0.1667, 0.123], ["C", 0.8333, 0.5, 0.123], ["C", 0.0, 0.8333, 0.123], ["C", 0.0, 0.3333, 0.123], ["Si", 0.1667, 0.6667, 0.164], ["Si", 0.3333, 0.0, 0.164], ["Si", 0.1667, 0.1667, 0.164], ["Si", 0.3333, 0.5, 0.164], ["Si", 0.5, 0.8333, 0.164], ["Si", 0.5, 0.3333, 0.164], ["Si", 0.6667, 0.6667, 0.164], ["Si", 0.8333, 0.0, 0.164], ["Si", 0.6667, 0.1667, 0.164], ["Si", 0.8333, 0.5, 0.164], ["Si", 0.0, 0.8333, 0.164], ["Si", 0.0, 0.3333, 0.164], ["C", 1.0, 0.5, 0.1776], ["C", 0.1667, 0.8333, 0.1776], ["C", 0.0, 0.0, 0.1776], ["C", 0.1667, 0.3333, 0.1776], ["C", 0.3333, 0.6667, 0.1776], ["C", 0.3333, 0.1667, 0.1776], ["C", 0.5, 0.5, 0.1776], ["C", 0.6667, 0.8333, 0.1776], ["C", 0.5, 1.0, 0.1776], ["C", 0.6667, 0.3333, 0.1776], ["C", 0.8333, 0.6667, 0.1776], ["C", 0.8333, 0.1667, 0.1776], ["Si", 1.0, 0.5, 0.2187], ["Si", 0.1667, 0.8333, 0.2187], ["Si", 0.0, 0.0, 0.2187], ["Si", 0.1667, 0.3333, 0.2187], ["Si", 0.3333, 0.6667, 0.2187], ["Si", 0.3333, 0.1667, 0.2187], ["Si", 0.5, 0.5, 0.2187], ["Si", 0.6667, 0.8333, 0.2187], ["Si", 0.5, 1.0, 0.2187], ["Si", 0.6667, 0.3333, 0.2187], ["Si", 0.8333, 0.6667, 0.2187], ["Si", 0.8333, 0.1667, 0.2187], ["C", 0.1667, 0.6667, 0.2324], ["C", 0.3333, 0.0, 0.2324], ["C", 0.1667, 0.1667, 0.2324], ["C", 0.3333, 0.5, 0.2324], ["C", 0.5, 0.8333, 0.2324], ["C", 0.5, 0.3333, 0.2324], ["C", 0.6667, 0.6667, 0.2324], ["C", 0.8333, 0.0, 0.2324], ["C", 0.6667, 0.1667, 0.2324], ["C", 0.8333, 0.5, 0.2324], ["C", 0.0, 0.8333, 0.2324], ["C", 0.0, 0.3333, 0.2324], ["H", 0.1667, 0.6667, 0.2556], ["H", 0.3333, 0.0, 0.2556], ["H", 0.1667, 0.1667, 0.2556], ["H", 0.3333, 0.5, 0.2556], ["H", 0.5, 0.8333, 0.2556], ["H", 0.5, 0.3333, 0.2556], ["H", 0.6667, 0.6667, 0.2556], ["H", 0.8333, 0.0, 0.2556], ["H", 0.6667, 0.1667, 0.2556], ["H", 0.8333, 0.5, 0.2556], ["H", 0.0, 0.8333, 0.2556], ["H", 0.0, 0.3333, 0.2556], ["O", 0.0013, 0.0033, 0.6311], ["O", 0.095, 0.0039, 0.7937], ["N", 0.2145, 0.3288, 0.9023], ["Nb", 0.2432, 0.1404, 0.709], ["O", 0.8312, 0.8441, 0.6838], ["O", 0.3698, 0.7607, 0.9145], ["Hf", 0.7961, 0.5655, 0.7693], ["O", 0.9726, 0.9734, 0.8489], ["O", 0.4286, 0.6362, 0.7476], ["Nb", 0.8508, 0.0022, 0.9443], ["O", 0.2624, 0.5305, 0.8564], ["Nb", 0.5621, 0.3474, 0.8225], ["O", 0.4894, 0.6159, 0.806], ["O", 0.0784, 0.4983, 0.9124], ["Nb", 0.4175, 0.4227, 0.8925], ["O", 0.5822, 0.5321, 0.6839], ["O", 0.5927, 0.9139, 0.7828], ["O", 0.5751, 0.7914, 0.6782], ["O", 0.4952, 0.0103, 0.6868], ["Hf", 0.8247, 0.3312, 0.6547], ["O", 0.4855, 0.9759, 0.6318], ["O", 0.4555, 0.2238, 0.7037], ["N", 0.668, 0.3247, 0.9597], ["O", 0.6459, 0.1777, 0.9076], ["N", 0.8138, 0.4932, 0.9098], ["O", 0.7013, 0.9039, 0.9083], ["Nb", 0.9743, 0.5439, 0.7175], ["N", 0.4619, 0.3134, 0.916], ["Nb", 0.5242, 0.074, 0.7868], ["O", 0.2281, 0.6888, 0.6806], ["N", 0.0054, 0.0232, 0.9085], ["N", 0.0032, 0.7163, 0.7558], ["O", 0.3322, 0.949, 0.7887], ["O", 0.5095, 0.5091, 0.6314], ["O", 0.3289, 0.2823, 0.8113], ["N", 0.5507, 0.6068, 0.9117], ["Nb", 0.5776, 0.7371, 0.7736], ["O", 0.1829, 0.3171, 0.9641], ["Hf", 0.3042, 0.8799, 0.6626], ["Hf", 0.66, 0.5028, 0.9398], ["N", 0.0127, 0.0156, 0.9638], ["N", 0.803, 0.1563, 0.6329], ["N", 0.0022, 0.5002, 0.6312], ["O", 0.343, 0.6599, 0.9647], ["N", 0.9038, 0.216, 0.8938], ["N", 0.0448, 0.9762, 0.7318], ["O", 0.304, 0.0334, 0.7381], ["Nb", 0.3139, 0.4562, 0.8248], ["O", 0.6597, 0.8396, 0.6285], ["O", 0.4641, 0.4385, 0.8505], ["Hf", 0.8492, 0.0134, 0.8764], ["O", 0.5969, 0.1685, 0.8257], ["O", 0.5102, 0.5, 0.9664], ["O", 0.7219, 0.0412, 0.8508], ["Nb", 0.0872, 0.3864, 0.8816], ["O", 0.3159, 0.6685, 0.6298], ["Hf", 0.493, 0.337, 0.662], ["Nb", 0.1573, 0.5217, 0.6536], ["O", 0.818, 0.6519, 0.9642], ["O", 0.2849, 0.2704, 0.679], ["O", 0.7596, 0.1584, 0.6894], ["Nb", 0.1148, 0.9486, 0.8874], ["N", 0.815, 0.6883, 0.6343], ["O", 0.222, 0.2815, 0.7348], ["O", 0.2057, 0.4435, 0.7914], ["Nb", 0.1464, 0.1141, 0.828], ["N", 0.9627, 0.7011, 0.6973], ["N", 0.8012, 0.4333, 0.7377], ["N", 0.2626, 0.0134, 0.9141], ["N", 0.9282, 0.4247, 0.8588], ["O", 0.1665, 0.8083, 0.9642], ["Nb", 0.2422, 0.4566, 0.7503], ["O", 0.1733, 0.3725, 0.6322], ["N", 0.6746, 0.8382, 0.9626], ["O", 0.0108, 0.7457, 0.8774], ["Hf", 0.8475, 0.3339, 0.933], ["N", 0.1535, 0.8302, 0.6318], ["Nb", 0.532, 0.7543, 0.9295], ["Hf", 0.477, 0.1331, 0.9347], ["O", 0.1972, 0.9766, 0.6815], ["O", 0.2496, 0.075, 0.8552], ["Hf", 0.1942, 0.1746, 0.9368], ["O", 0.1156, 0.269, 0.8409], ["Hf", 0.9991, 0.849, 0.6548], ["Nb", 0.8852, 0.7944, 0.7204], ["O", 0.4919, 0.9984, 0.9635], ["O", 0.3385, 0.16, 0.9656], ["Hf", 0.1922, 0.6701, 0.9407], ["O", 0.6862, 0.3489, 0.6827], ["N", 0.7297, 0.7095, 0.7551], ["O", 0.5256, 0.2543, 0.7835], ["O", 0.9959, 0.4289, 0.6845], ["Hf", 0.6486, 0.9866, 0.6589], ["Nb", 0.1449, 0.9213, 0.7617], ["Nb", 0.6507, 0.6853, 0.6586], ["O", 0.6515, 0.3649, 0.8619], ["Hf", 0.7262, 0.2166, 0.8658], ["O", 0.0051, 0.4953, 0.9637], ["Nb", 0.8538, 0.5398, 0.8708], ["Nb", 0.6157, 0.1834, 0.7097], ["N", 0.1218, 0.5119, 0.7374], ["O", 0.665, 0.3428, 0.6302], ["N", 0.8414, 0.1661, 0.9603], ["O", 0.6066, 0.117, 0.748], ["O", 0.3689, 0.1865, 0.6315], ["N", 0.7256, 0.5116, 0.8118]]}, "definitions": "The barrier for holes is the channel's valence edge less the insulator's, and that for electrons is the insulator's conduction edge less the channel's. By our own rule, the glass's valence edge passes over one filled level for every 20 anions, which in oxides usually puts it 0.2 to 0.7 eV under the highest, and with nitrogen can put it further. Its conduction edge passes over up to as many empty levels that are spread over fewer than ten atoms.", "run_times": ["r²SCAN and HSE06 on the channel's crystal (8 atoms): 8 s on 16 vCPUs (Intel Xeon).", "melt, quench and vibrations of the glass with PET-MAD, 6 runs (105 atoms): 1,470 to 2,579 s each on 4 vCPUs (AMD EPYC).", "r²SCAN relaxation of the glass in the DFT code, 6 runs (105 atoms): 339 to 1,140 s each on 16 vCPUs (AMD EPYC, Intel Xeon).", "levels of the glass in the DFT code, once with HSE06 and twice with dielectric-dependent PBE0, 6 runs (105 atoms): 449 to 666 s each on 16 vCPUs (AMD EPYC, Intel Xeon).", "melt and quench of the insulator on the channel with PET-MAD, 10 runs (274 atoms): 1,014 to 1,806 s each on 16 vCPUs (AMD EPYC, Intel Xeon).", "r²SCAN relaxation of the stack in the DFT code, 10 runs (370 atoms): 288 to 657 s each on 16 vCPUs (AMD EPYC, Intel Xeon)."]}